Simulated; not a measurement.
{"formula": "CdGaPS", "space_group": "R3m", "property": "point defect", "of": {"defect": "Si on Ga's site"}, "method": {"name": "DD-RSH-CAM supercell at one k-point, with the atoms held where r²SCAN left them after a search in PBEsol, and corrected for its size", "program": "VASP 6.6.1, with our DFT code for the band gap and the permittivities, and pydefect 0.10.1 for the correction", "known_error": "Seventeen donors' levels were 0.19 eV from measured ones on average, but the six deeper than 0.1 eV were 0.4 off and the worst 1.7."}, "notes": ["Charges from +1 to −3 were calculated, in a supercell of 48 atoms whose images lie 10.6 Å apart. There, at one mean-value k-point, away from Γ, VASP relaxed 20 defect structures with PBEsol, and then, with r²SCAN, the best at each charge that the defect held. A relaxation stops, often at its first step in the second functional, once it is predicted to gain under 4 meV more in the first or 8 meV in the second, and that gain is counted. One that runs out of steps may have up to 50 meV left. The size correction (after Kumagai and Oba) uses a static permittivity of 10.5 to 10.6 by axis.", "Only the nearest neighbours are listed, so longer bonds may be left out.", "A shallow level's depth isn't the hybrid's own, since the model takes its mass and permittivity from the study in r²SCAN.", "The remaining notes are on the crystal's structure and ground state.", "The gap in r²SCAN is typically 20 to 30% too narrow, by our tests."], "values": {"host_band_gap_eV": 2.37, "stable_charges": [1, 0], "transition_levels": [{"charges": "+1/0", "above_valence_band_eV": 2.36, "below_conduction_band_eV": 0.02, "kind": "shallow donor"}]}, "structure": {"cell": {"a": 3.949, "c": 19.997}, "sites": [["Cd", "3a", 0, 0, 0], ["Ga", "3a", 0, 0, 0.4949], ["P", "3a", 0, 0, 0.1261], ["S", "3a", 0, 0, 0.6112]], "relaxed_in": "r²SCAN", "starting_structure": "a calculated one, made by putting other elements into a structure from the Materials Project or the Crystallography Open Database and relaxing it with the learned potential PET-OMat"}, "ground_state": {"method": "r²SCAN", "program": "our DFT code", "energy_above_hull_meV_per_atom": 39, "magnetic_order": "none"}, "notes_on_the_results": {"notes": ["VASP then ran DD-RSH-CAM on three of the defect's structures and on the perfect cell, with the atoms held. Those are the states that were stable in r²SCAN or might become so, and the hybrid hasn't tested any other charge. The valence-band top is the perfect cell's highest level, moved by r²SCAN's step from its k-point to the true top, and the gap of 2.4 eV is DD-RSH-CAM's by our DFT code. DD-RSH-CAM's share of exact exchange falls from 100% at short range to 13% at long range, which is the inverse of the crystal's electronic permittivity, and is half way between at 0.4 Å.", "As the Fermi level rises through the gap, the defect's charge goes from +1 to 0. (+1/0) is shallow: no deeper state of its electron was found, and a hydrogen-like model with a calculated band mass of 0.14 free-electron masses binds it by roughly 0.017 eV. No negative state was found to be stable in the gap (though the crossing (+1/−1) lies only 0.38 eV inside the conduction band).", "Counting from the valence-band top, the study from r²SCAN's energies, in HSE06's gap of 2.1 eV, has (+1/0) shallow, about 0.017 eV from the conduction-band bottom by a hydrogen-like model.", "At a charge of +1, it has 1 S at 2.17 Å and 3 P at 2.30 Å, where Ga had 1 S at 2.33 Å and 3 P at 2.39 Å."]}, "run_times": {"this_property": ["Our DFT code, r²SCAN DFPT permittivity and Born charges with their ground state (4 atoms, 196 k-points, 784-point k-mesh for the density and further k-points of its own for the field's response): 74 s on 4 vCPUs (AMD EPYC).", "Our DFT code, RPA@r²SCAN dielectric matrix at one q-point with its ground state (4 atoms, 4 k-points, 808 empty bands, 150 eV screening cutoff): 9 s on 4 vCPUs (AMD EPYC).", "Our DFT code, DD-RSH-CAM single point (4 atoms, 108 k-points): 15 s on 16 vCPUs (AMD EPYC).", "Our DFT code, r²SCAN single point (4 atoms, 108 k-points): 5 s on 4 vCPUs (AMD EPYC).", "Our DFT code, HSE06 single point (4 atoms, 108 k-points): 11 s on 16 vCPUs (AMD EPYC).", "Our DFT code, r²SCAN single point with band energies (4 atoms, 256 k-points, bands at 4 k-points): 8 s on 4 vCPUs (AMD EPYC).", "Our DFT code, r²SCAN DFPT Γ-point phonons, permittivity and Born charges with their ground state (4 atoms, 196 k-points, 784-point k-mesh for the density and further k-points of its own for the field's response): 95 s on 4 vCPUs (AMD EPYC).", "pydefect, finite-size charge corrections, 23 runs: 2 to 3 s each on 4 vCPUs, summing to 55 s.", "Its runs, timed or not, include those on the perfect crystal, and the semilocal search for the defect's structures."]}}